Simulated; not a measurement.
{"formula": "Sr3Al2ZrO8", "space_group": "P-3m1", "property": "lattice thermal conductivity", "of": {"temperature_K": 300}, "method": {"name": "harmonic phonons by finite displacements in r²SCAN", "program": "Our DFT code for the forces and phonopy 4.13 for the interpolation, with our own scripts for the force constants and sums", "known_error": "In our tests of r²SCAN, 11 of 136 crystals with a measured structure had an imaginary mode, and in 7 crystals whose lowest mode was at 20i to 73i cm⁻¹, VASP's lay within 9 cm⁻¹ of it."}, "notes": ["The remaining notes are on the crystal's structure and ground state.", "The gap in r²SCAN is typically 20 to 30% too narrow, by our tests."], "caution": "Some of these results are doubtful; see the notes after them.", "values": {"conductivity_W_per_m_K": null}, "structure": {"cell": {"a": 5.635, "c": 7.092}, "sites": [["Sr", "1a", 0, 0, 0], ["Sr", "2d", "1/3", "2/3", 0.3432], ["Al", "2d", "1/3", "2/3", 0.7883], ["Zr", "1b", 0, 0, 0.5], ["O", "2d", "1/3", "2/3", 0.0267], ["O", "6i", 0.17, 0.83, 0.6767]], "relaxed_in": "r²SCAN", "starting_structure": "a calculated one from the Alexandria database"}, "ground_state": {"method": "r²SCAN", "program": "our DFT code", "energy_above_hull_meV_per_atom": 71, "magnetic_order": "none"}, "notes_on_the_results": {"notes": ["No conductivity was calculated, since the Boltzmann equation needs every phonon to be real.", "There are imaginary modes at 4 of the 4 wavevectors that were calculated. The lowest calculated mode is 115i cm⁻¹ at A. It has 60% of its kinetic energy on O and 40% on Sr, and moves the atoms mostly perpendicular to c. O moves furthest. So the crystal would distort at 0 K, unless zero-point motion prevents it. Heat can make such a structure stable, which harmonic phonons can't show."]}, "run_times": {"this_property": ["Our DFT code, r²SCAN single point, 15 runs (14 atoms, 4×4×4 k-mesh): 9 to 22 s each on 4 vCPUs, summing to 3.9 min.", "Our DFT code, r²SCAN single point, 35 runs (28 atoms, 32 k-points): 9 to 18 s each on 16 vCPUs, summing to 6.9 min.", "Our DFT code, r²SCAN DFPT permittivity and Born charges with their ground state (14 atoms, 4×4×4 k-mesh, further k-points of its own for the field's response): 12 s on 16 vCPUs (AMD EPYC).", "phonopy, phonon spectrum and thermal properties from given force constants (14 atoms): 11 s on 4 vCPUs (Intel Xeon).", "phonopy, phonon density of states from given force constants (14 atoms): 6 s on 4 vCPUs (Intel Xeon).", "Together these used 2.2 vCPU-hours."]}}